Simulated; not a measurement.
{"formula": "La6Ge2Te3Se", "space_group": "C2/m", "property": "surface energy and work function", "of": {"face": "(1 1 -2)", "termination": "La6Ge2Te3Se, with La6Ge2Te3Se at 3.17 Å beneath it as cut"}, "method": {"name": "r²SCAN+rVV10 on a slab", "program": "dft", "known_error": "In our r²SCAN tests, work functions were 0.2 eV too low on average and up to 0.7 (37 faces of 16 crystals), and five elements' mean surface energies within 21% of measurement; compounds' are untested."}, "notes": ["The surface stress is rough: in our test on one face of a metal, it went from 0.8 to 1.9 N/m with the mesh and the thickness.", "The cut breaks 5.0 La–Te (3.25 to 3.30 Å), 3.3 La–Ge (3.04 to 3.08 Å) and 1.7 La–Se (3.10 Å) bonds per nm², for the two new faces together.", "The slab is bare and stoichiometric. A learned potential (PET-OMat) chose its cut and starting positions, from which r²SCAN+rVV10 relaxed it. A reconstruction may have been missed, and no other thickness was tried.", "The values leave out spin–orbit coupling."], "values": {"surface_energy_J_per_m2": 0.7, "work_function_eV": 3.01, "tensile_surface_stress_averaged_over_directions_N_per_m": 0.8, "outer_atoms_move_out_from_slab_middle_A": {"La": {"least": -0.2, "greatest": -0.1}, "Ge": -0.03, "Te": 0.16, "Se": -0.02}}, "structure": {"cell": {"a": 19.65, "b": 4.459, "c": 9.03, "beta": 104.49}, "sites": [["La", "4i", 0.1642, 0, 0.6008], ["La", "4i", 0.1724, 0, 0.069], ["La", "4i", 0.4923, 0, 0.2571], ["Ge", "4i", 0.3348, 0, 0.1702], ["Te", "2a", 0, 0, 0], ["Te", "4i", 0.3353, 0, 0.6664], ["Se", "2c", 0, 0, 0.5]], "relaxed_in": "r²SCAN+rVV10", "starting_structure": "a calculated one from the Alexandria database", "slab": {"atoms": 48, "thickness_A": 12.7, "surface_cell": {"a": 10.07, "b": 12.69, "gamma": 70.8}}}, "ground_state": {"method": "r²SCAN+rVV10", "program": "dft", "energy_above_hull_meV_per_atom": 9, "magnetic_order": "none"}, "run_times": {"this_property": ["The learned potential PET-OMat, first guess at the structure, which DFT may not use (12 atoms): 7 s on 4 vCPUs (Intel Xeon).", "The learned potential PET-OMat, screening and relaxations of candidate slabs, 3 runs (at most 112 atoms): from 50 s (1 face) to 3.8 min (16 faces) on 16 vCPUs, summing to 5.5 min.", "r²SCAN+rVV10 relaxation in a fixed cell, 5 runs (cell with vacuum): from 39 s (24 atoms, 36 k-points, 4 steps) to 2.5 min (24 atoms, 36 k-points, 5 steps) on 16 vCPUs, summing to 6.6 min.", "r²SCAN+rVV10 single point, 9 runs: from 54 s (24 atoms, 78 k-points, cell with vacuum) to 2.9 min (48 atoms, 30 k-points, cell with vacuum) on 16 vCPUs, summing to 18 min.", "Together these used 8.0 vCPU-hours.", "These runs were for 5 cuts of its faces together."]}}